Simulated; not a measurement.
{"series": "The electrons' wind on dissolved Cu in conductors for wiring", "what_changes": "the conductor, and the jump where it has several", "about": "These values are gathered from the members' own records, and the series may have further members that aren't given here. A pair of members is compared in the methods that have both. The methods disagree on it if two put it in opposite orders, each by more than any stated margin, and it's otherwise too close to tell if one is within that margin. Signs are counted likewise. A percentage is null where the mean size is within the margin. Agreement between methods doesn't show that they're right.", "quantities": [{"quantity": "the wind's coefficient K, in µΩ·cm, for a current along the jump", "methods_and_checks": ["By our own script, with one relaxation time, on Hamiltonians from plane-wave PAW DFT, for a named jump into a vacancy in the bulk. K is the current's work over the whole jump, divided by the jump's length, the charge e and the current density. It's negative where the atom is pushed along the electrons' flow, towards the anode, and K over the metal's resistivity is the wind's part of this jump's effective charge Z*. The field's direct force isn't in it. An element's measured Z* combines all the jumps that carry it through the crystal, and a solute's also has the flow of vacancies around it. This method missed its lab check. Against 14 firmly measured effective charges times resistivities, nearly all in noble or simple metals, the main method had the wrong sign in 1 (sodium, whose cold cell distorted), and erred by a factor of 1.7 on average, with a wrong sign counted as tenfold. Against 14 less certain ones it had the wrong sign in 4, and the factor was 3.3. In transition metals its sign was wrong in 3 of 4. Most measurements include the direct force, and laboratories differ severalfold. We found none for Ru, Mo, Rh, Ir, W or a compound."], "members": [{"member": "Cu's jump of 2.64 Å along [0.33 0.67 0.5] in Ru", "note": "With its copies this jump leads through the whole crystal. For a current along c, r²SCAN gives 16. For a current across c, r²SCAN gives 24. K's real sign may be the opposite, since this method often had the wrong sign against the few, uncertain measurements in transition metals.", "r²SCAN": 19.0, "PBEsol": 18.0, "RPBE": 20.0, "LAK": 20.0}, {"member": "Cu's jump of 2.69 Å along [0 0.5 0.5] in Rh", "note": "K's real sign may be the opposite, since this method often had the wrong sign against the few, uncertain measurements in transition metals.", "r²SCAN": 4.0, "PBEsol": 4.0, "RPBE": 5.0, "LAK": 4.0}, {"member": "Cu's jump of 2.70 Å along [1 1 0] in Ru", "note": "With its copies this jump leads only within layers. K's real sign may be the opposite, since this method often had the wrong sign against the few, uncertain measurements in transition metals.", "r²SCAN": 2.0, "PBEsol": 1.0, "RPBE": 3.0, "LAK": 4.0}, {"member": "Cu's jump of 2.72 Å along [0 0.5 0.5] in Ir", "note": "K's real sign may be the opposite, since this method often had the wrong sign against the few, uncertain measurements in transition metals.", "r²SCAN": 4.0, "PBEsol": 4.0, "RPBE": 5.0, "LAK": 3.0}, {"member": "Cu's jump of 2.73 Å along [0.5 0.5 0.5] in Mo", "note": "K's real sign may be the opposite, since this method often had the wrong sign against the few, uncertain measurements in transition metals.", "r²SCAN": -46.0, "PBEsol": -41.0, "RPBE": -43.0, "LAK": -56.0}, {"member": "Cu's jump of 2.86 Å along [0.5 0.5 0.5] in Ta", "note": "K's real sign may be the opposite, since this method often had the wrong sign against the few, uncertain measurements in transition metals.", "r²SCAN": 57.0, "PBEsol": 55.0, "RPBE": 55.0, "LAK": 41.0}, {"member": "Cu's jump of 2.74 Å along [0.5 0.5 0.5] in W", "note": "K's real sign may be the opposite, since this method often had the wrong sign against the few, uncertain measurements in transition metals.", "r²SCAN": -89.0, "PBEsol": -66.0, "RPBE": -78.0, "LAK": -115.0}, {"member": "Cu's jump of 2.83 Å along [0 0.5 0.5] in Al", "r²SCAN": -91.0, "PBEsol": -93.0, "RPBE": -90.0, "LAK": -88.0}, {"member": "Cu's jump of 2.86 Å along [0.5 0.5 0.5] in Nb", "note": "K's real sign may be the opposite, since this method often had the wrong sign against the few, uncertain measurements in transition metals.", "r²SCAN": 45.0, "PBEsol": 38.0, "RPBE": 43.0, "LAK": 54.0}, {"member": "Cu's jump of 2.58 Å along [0.5 0.5 0.5] in V"}, {"member": "Cu's jump of 2.77 Å along [0 0.5 0.5] in Pd"}, {"member": "Cu's jump of 2.79 Å along [0 0.5 0.5] in Pt"}, {"member": "Cu's jump of 2.90 Å along [0 0.5 0.5] in Ag", "r²SCAN": -94.0, "PBEsol": -81.0, "RPBE": -103.0, "LAK": -117.0}, {"member": "Cu's jump of 2.92 Å along [0 0.5 0.5] in Au", "r²SCAN": -36.0, "PBEsol": -33.0, "RPBE": -41.0, "LAK": -46.0}]}]}